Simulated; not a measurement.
{"conductor": "Cu (fcc)", "boundary": "Σ13 (431)[-111] symmetric tilt boundary", "disorientation_deg": 27.8, "guest": "H", "series": ["The resistance that guests add to the Σ13 (431)[-111] symmetric tilt boundary of Cu (fcc)", "The resistance that H adds to conductors' grain boundaries"], "method": "Landauer transmission at zero bias between two semi-infinite perfect crystals, from plane-wave PAW DFT in our DFT code, in r²SCAN, PBEsol and LAK (the meta-GGA of Lebeda, Aschebrock and Kümmel), all on one structure. The junction's potential comes from a slab of 139 atoms, with about 15 Å or more of each crystal, k-points that span 38 Å or more, a Gaussian smearing of 0.1 eV and no search for lower electronic states. Each crystal's potential comes from a bulk run of its own. The plane waves fade out smoothly around 510 eV in r²SCAN, 480 eV in PBEsol and 570 eV in LAK. The conductance per area, G, is averaged over the electrons' energies at 300 K, with the atoms at rest, and is summed over 789 inequivalent k-points in r²SCAN, which the program refined. With G₁ and G₂ the perfect crystals' ballistic conductances, the specific resistance is 1/G − (1/G₁ + 1/G₂)/2, a formula that takes the arriving electrons' directions to be randomised. 1 fΩ m² is 10⁻¹⁵ Ω m². Those sizes and methods are of the cell with 3.07 guests per nm². The clean boundary has the same cutoffs, in its own repeat.", "structure_found_by": "The clean boundary is flat, ordered and at 0 K. 692 trials on interatomic potentials, ranked by the learned potential PET-MAD, proposed its forms. r²SCAN relaxed the best in a periodic bicrystal, whose boundaries are about 12 Å apart, and this is the lowest that ended soundly, or the simplest that ties with it. It was then set between two perfect crystals at r²SCAN's lattice, which were held at the offset of that bicrystal's grains, and r²SCAN relaxed the 19 Å between them again, in a slab with about 7 Å or more of each. At 1.02 guests per nm², a learned potential proposed the guest's sites, r²SCAN relaxed 15 of them, and the lowest sound one was taken. Each denser cell starts from that site in a smaller repeat, with no new search, so it needn't be the lowest form at its coverage, and whether it would form wasn't calculated. Every cell was relaxed as a bicrystal with guests at one of its two boundaries, whose grains could part and slide, and then between perfect crystals as the clean one was. The guests are an ordered array, and not a random one. The dilute guest had no moment over 0.1 μB, so no cell has spin.", "tests": "On 15 ordered grain boundaries in 11 conductors, 25 Å of each crystal in the slab changed the resistance by at most 0.5%. Relaxing a region about 10 Å thicker around each of those boundaries changed its resistance by at most 2%. As a second code, SIESTA with TBtrans repeated 200 of our smaller ordered boundaries in PBEsol, on the same structures and by the same formula. Of those, 95 had a guest, and 183 were drawn at random. It gave no result on 2 more. Our DFT code's whole resistance differed from SIESTA's by a median 1.3%, and by at most 20%. In seven null tests, in which the guest was the host's own atom in a shaken supercell, the resistance came within 1.5% of the clean boundary's, and our margin for a real change is twice that. Without the refined run, what the guests add in the main method moved by a median 0.2% of the clean boundary's resistance, and by at most 3%, in 51 cells of 19 cases. A null test at copper's coherent twin was then 3.6% off, so without that run the margin is 7% at a boundary that reflects under a tenth.", "lab_check": "We found no usable measurement of what a known amount of an impurity adds to a boundary's resistance. On elemental metals' clean boundaries this method missed its lab check, as in earlier studies, since real polycrystals resisted up to several times as much.", "the_dilute_site": {"about": "In r²SCAN, PBEsol and RPBE, on r²SCAN's structures, scaled to each method's lattice, at a fixed length and at 0 K. A negative energy favours the boundary over the guest's lowest site in the bulk. In 20 tests, twice the area moved such an energy by about 0.04 eV on average (3 to 6% of the mean size), and by 0.2 eV at most. The lab check above isn't of these energies.", "sort": "an added atom", "distance_from_the_boundary's_plane_A": 0.77, "segregation_energy_eV": {"r²SCAN": -0.2, "PBEsol": -0.18, "RPBE": -0.16}}, "by_coverage": [{"guests_per_nm2": 1.02, "guests'_spacing_along_their_rows_and_between_those_A": [9.8, 10.0], "doubts": ["Some of these results are doubtful; see the notes after them."], "results": {"r²SCAN": {"specific_resistance_fOhm_m2": 0.167, "conductance_per_fOhm_m2": 0.9695, "perfect_crystal's_ballistic_conductance_per_fOhm_m2": 1.16, "percent_of_channels_reflected": 16.2, "program's_estimate_of_the_k_sum's_error_in_the_conductance_percent": 0.5}, "PBEsol": {"specific_resistance_fOhm_m2": 0.163, "conductance_per_fOhm_m2": 0.9743, "perfect_crystal's_ballistic_conductance_per_fOhm_m2": 1.16, "percent_of_channels_reflected": 15.8, "program's_estimate_of_the_k_sum's_error_in_the_conductance_percent": 0.5}, "LAK": {"specific_resistance_fOhm_m2": 0.174, "conductance_per_fOhm_m2": 0.9612, "perfect_crystal's_ballistic_conductance_per_fOhm_m2": 1.15, "percent_of_channels_reflected": 16.7, "program's_estimate_of_the_k_sum's_error_in_the_conductance_percent": 0.5}}, "clean_boundary's_specific_resistance_fOhm_m2": {"r²SCAN": 0.141, "PBEsol": 0.141, "LAK": 0.146}, "added_resistance_fOhm_m2": {"r²SCAN": 0.025, "PBEsol": 0.022, "LAK": 0.027}, "added_as_percent_of_the_clean": {"r²SCAN": 18, "PBEsol": 15, "LAK": 19}, "agreement": "All 3 methods with a value have it raise the resistance, by 15% to 19%.", "in_r²SCAN": {"guest's_neighbours_within_1.25_times_its_shortest_bonds_A": {"Cu": [1.73, 1.73, 1.78, 1.96]}, "widening_over_the_clean_boundary_A": 0.03, "grains'_slide_from_the_start_A": 0.11, "largest_change_in_a_distance_under_3.5_A_from_the_start_A": 0.15, "guest's_Bader_charge_e": -0.27}, "notes_on_the_results": {"doubts": ["In r²SCAN and PBEsol and LAK this cell or the clean one lacks the second, refined self-consistent run, so their difference is less sure."]}}, {"guests_per_nm2": 3.07, "guests'_spacing_along_their_rows_and_between_those_A": [5.7, 5.8], "doubts": ["Some of these results are doubtful; see the notes after them."], "results": {"r²SCAN": {"specific_resistance_fOhm_m2": 0.218, "conductance_per_fOhm_m2": 0.9241, "perfect_crystal's_ballistic_conductance_per_fOhm_m2": 1.16, "percent_of_channels_reflected": 20.1, "program's_estimate_of_the_k_sum's_error_in_the_conductance_percent": 0.6}, "PBEsol": {"specific_resistance_fOhm_m2": 0.206, "conductance_per_fOhm_m2": 0.9348, "perfect_crystal's_ballistic_conductance_per_fOhm_m2": 1.16, "percent_of_channels_reflected": 19.3, "program's_estimate_of_the_k_sum's_error_in_the_conductance_percent": 0.6}, "LAK": {"specific_resistance_fOhm_m2": 0.229, "conductance_per_fOhm_m2": 0.9128, "perfect_crystal's_ballistic_conductance_per_fOhm_m2": 1.15, "percent_of_channels_reflected": 20.9, "program's_estimate_of_the_k_sum's_error_in_the_conductance_percent": 0.6}}, "clean_boundary's_specific_resistance_fOhm_m2": {"r²SCAN": 0.141, "PBEsol": 0.141, "LAK": 0.146}, "added_resistance_fOhm_m2": {"r²SCAN": 0.076, "PBEsol": 0.065, "LAK": 0.083}, "added_as_percent_of_the_clean": {"r²SCAN": 54, "PBEsol": 46, "LAK": 57}, "agreement": "All 3 methods with a value have it raise the resistance, by 46% to 57%.", "in_r²SCAN": {"guest's_neighbours_within_1.25_times_its_shortest_bonds_A": {"Cu": [1.72, 1.74, 1.82, 1.95]}, "widening_over_the_clean_boundary_A": 0.1, "grains'_slide_from_the_start_A": 0.52, "largest_change_in_a_distance_under_3.5_A_from_the_start_A": 0.63, "guest's_Bader_charge_e": -0.26}, "notes_on_the_results": {"doubts": ["From its start at the searched site the grains slid by 0.5 Å, and neighbours' distances changed by up to 0.6 Å. So the boundary has changed its form, and the added resistance includes that.", "In r²SCAN and PBEsol and LAK this cell or the clean one lacks the second, refined self-consistent run, so their difference is less sure."]}}], "the_boundary": {"about": "In r²SCAN, for the clean boundary in the periodic bicrystal. A bond joins atoms within 3.05 Å. An atom is disturbed if its neighbours lie, as a root mean square, over a tenth of the shortest bond from their places in either grain.", "lattice_constants_A": [3.576, 3.576, 3.576], "energy_J_m2": 0.94, "excess_volume_A3_per_A2": 0.28, "repeat's_area_A2": 32.6, "the_boundary's_plane_is": "a mirror", "disturbed_atoms_per_nm2": 36.8, "net_bonds_missing_per_nm2": 24.5, "shortest_distances_A": {"bicrystal": {"Cu–Cu": 2.29}, "bulk": {"Cu–Cu": 2.53}}}, "structure_at_3.07_guests_per_nm2": {"guest's_place_among_the_atoms_between_counted_from_0": 24, "repeat_in_the_plane_A": [[6.1932, 0.0, 0.0], [2.0644, 5.2632, 0.0]], "lower_crystal": {"fills_the_heights_below_A": 2.94, "vectors_A": [[2.0644, 5.2632, 0.0], [-6.1932, 0.0, 0.0], [-2.0644, 1.417, 0.3506]], "atoms_A": [["Cu", 6.216, 4.567, 5.92]]}, "atoms_between_A": [["Cu", 2.088, 3.756, 3.121], ["Cu", 6.217, 5.172, 3.465], ["Cu", 2.087, 1.33, 3.814], ["Cu", 6.222, 2.743, 4.173], ["Cu", 4.15, 4.163, 4.515], ["Cu", 6.214, 0.312, 4.879], ["Cu", 4.16, 1.74, 5.197], ["Cu", 2.09, 3.148, 5.595], ["Cu", 6.212, 4.557, 5.919], ["Cu", 2.088, 0.722, 6.259], ["Cu", 6.239, 2.127, 6.642], ["Cu", 4.145, 3.556, 6.97], ["Cu", 2.063, 4.969, 7.353], ["Cu", 4.171, 1.152, 7.601], ["Cu", 2.111, 2.52, 8.096], ["Cu", 6.203, 3.896, 8.373], ["Cu", 2.044, 0.116, 8.672], ["Cu", 6.286, 1.542, 9.205], ["Cu", 4.158, 2.952, 9.473], ["Cu", 2.042, 4.341, 9.799], ["Cu", 4.11, 0.516, 9.87], ["Cu", 2.235, 2.054, 10.901], ["Cu", 6.228, 3.402, 11.0], ["Cu", 4.123, 4.892, 11.03], ["H", 5.309, 1.93, 11.537], ["Cu", 4.216, 0.439, 12.143], ["Cu", 2.112, 4.204, 12.26], ["Cu", 4.218, 2.864, 12.515], ["Cu", 6.427, 1.458, 12.755], ["Cu", 2.149, 0.01, 13.385], ["Cu", 6.289, 3.819, 13.676], ["Cu", 2.207, 2.411, 13.954], ["Cu", 4.263, 1.042, 14.44], ["Cu", 2.162, 4.872, 14.678], ["Cu", 4.24, 3.44, 15.063], ["Cu", 6.34, 2.02, 15.376], ["Cu", 2.186, 0.616, 15.789], ["Cu", 6.31, 4.449, 16.121], ["Cu", 2.186, 3.047, 16.448], ["Cu", 4.261, 1.636, 16.841], ["Cu", 0.12, 0.21, 17.156], ["Cu", 4.248, 4.057, 17.523], ["Cu", 6.319, 2.637, 17.863], ["Cu", 2.187, 1.228, 18.224], ["Cu", 6.317, 5.069, 18.574], ["Cu", 2.188, 3.655, 18.918], ["Cu", 4.253, 2.24, 19.285], ["Cu", 6.316, 0.82, 19.623], ["Cu", 4.252, 4.669, 19.975], ["Cu", 6.319, 3.251, 20.323], ["Cu", 2.187, 1.835, 20.679], ["Cu", 4.253, 0.416, 21.03], ["Cu", 2.188, 4.263, 21.378]], "upper_crystal": {"fills_the_heights_above_A": 21.554, "vectors_A": [[-2.0644, -5.2632, 0.0], [6.1932, 0.0, 0.0], [2.0644, -1.417, 0.3506]], "atoms_A": [["Cu", 6.317, 5.074, 18.574]]}}, "run_times": ["r²SCAN relaxation between two leads, in our DFT code (92 atoms): 11 s on one H200.", "r²SCAN relaxation of a bicrystal and its third vector, in our DFT code (205 atoms): 20 s on one H100.", "r²SCAN relaxation of a bicrystal and its third vector, in our DFT code (204 atoms): 104 s on 32 vCPUs (AMD EPYC).", "r²SCAN relaxation between two leads, in our DFT code (277 atoms): 35 s on one H100.", "r²SCAN transmission in our DFT code, 2 runs (138 to 415 atoms): 137 to 900 s each on one H100.", "PBEsol transmission in our DFT code, 2 runs (138 to 415 atoms): 126 to 727 s each on one H100.", "LAK transmission in our DFT code (415 atoms): 848 s on one H100.", "LAK transmission in our DFT code, 2 runs (138 to 139 atoms): 2,374 to 2,796 s each on 32 vCPUs (AMD EPYC, AMD EPYC 9755).", "r²SCAN relaxation of a bicrystal and its third vector, in our DFT code, 2 runs (68 to 69 atoms): 119 to 174 s each on 16 vCPUs (AMD EPYC, Intel Xeon).", "r²SCAN relaxation between two leads, in our DFT code (93 atoms): 189 s on 32 vCPUs (AMD EPYC 9755).", "r²SCAN transmission in our DFT code (139 atoms): 1,907 s on 32 vCPUs (AMD EPYC 9755).", "PBEsol transmission in our DFT code (139 atoms): 4,020 s on 32 vCPUs (Intel Xeon)."]}